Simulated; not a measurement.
{"formula": "AgHI", "space_group": "C2/m", "property": "refractive index and optical absorption", "method": {"name": "r²SCAN+rVV10 by independent particles, moved to HSE06's gap, without excitons, local fields, phonons or spin–orbit coupling", "program": "dft", "known_error": "In our tests on 54 crystals with direct gaps over 1.2 eV, it missed the refractive index measured below the gap by 3% on average, while Abbe numbers were about a quarter too high, and absorption near the edge was often only half the measured."}, "notes": ["Local fields would lower the index and the absorption most for light polarised perpendicular to its layers. In our tests on four layered semiconductors, that index less the one within the layers was 0.2 to 0.6 too high, so a large birefringence may be half the real one, and a small one many times too small or of the wrong sign. If p, d or f levels of I form a band edge, spin–orbit coupling mixes them, which can shrink the spread between polarisations.", "The onsets share the error of HSE06's gap. In our tests on 80 compounds of Cu or Ag, HSE06 missed the measured gap by 0.35 eV on average, and was usually too narrow.", "Coordinates of k are in the reciprocal axes of the conventional cell.", "The remaining notes are on the crystal's structure and ground state.", "r²SCAN+rVV10 puts Cu's and Ag's filled d levels too high, so such a compound's gap is typically 1 to 2 eV too narrow, and can close.", "With spin–orbit coupling a gap in r²SCAN+rVV10 is usually too narrow, so it needn't be nearer the real one than the gap without."], "caution": "Some of these results are doubtful; see the notes after them.", "structure": {"cell": {"a": 7.681, "b": 4.455, "c": 9.502, "beta": 105.62}, "sites": [["Ag", "4i", 0.1385, 0, 0.4168], ["H", "4i", 0.0221, 0, 0.9696], ["I", "4i", 0.2446, 0, 0.7294]], "relaxed_in": "r²SCAN+rVV10", "starting_structure": "a calculated one from the Alexandria database"}, "values": {"refractive_index_at_long_wavelengths": 2.04, "electronic_permittivity": 4.17, "refractive_index_at_589_nm": 2.12, "refractive_index_at_589_nm_by_polarisation": {"along b": 2.1, "nearly perpendicular to the bc plane": 2.11, "at 4° from c": 2.17}, "birefringence_at_long_wavelengths": 0.069, "birefringence_at_589_nm": 0.076, "abbe_number": 16, "onset_of_direct_absorption_at_1_per_μm_eV": 3.27, "onset_above_band_gap_eV": 0.01, "onset_of_direct_absorption_at_10_per_μm_eV": 4.15, "direct_absorption_at_589_nm_per_μm": 0, "efficiency_of_an_ideal_solar_cell_0.5_μm_thick_by_direct_absorption_percent": 2.4}, "ground_state": {"method": "r²SCAN+rVV10", "program": "dft", "energy_above_hull_meV_per_atom": 17, "magnetic_order": "none"}, "notes_on_the_results": {"notes": ["Every transition is moved up by 0.69 eV, which makes the least direct gap 3.26 eV, as in HSE06. That is also its band gap, to within 0.02 eV.", "The transition across r²SCAN+rVV10's least direct gap, at the zone-boundary point k = (0, 0, 0.5), is allowed: its Kane energy 2|p|²/m is 2.34 eV, as a mean over polarisations. That is summed over the 2 transitions within about 0.03 eV of the lowest.", "Some polarisation reaches 1 per μm at 3.26 eV, and at 3.66 eV all of them do, a spread of 0.40 eV. The first polarisation lies along b and the last perpendicular to the ab plane, 90° apart.", "Up to 10 eV, the mean ε₂, smoothed by 0.1 eV, has peaks of 9.2 at 6.5 eV and 6.7 at 7.6 eV.", "Spin–orbit coupling, which is left out, narrows the least direct gap by 0.32 eV, and may move the onsets by as much. A solar cell's efficiency could be far from this one."]}, "run_times": {"this_property": ["HSE06 single point with band energies (6 atoms, 64 k-points, bands at 3 k-points): 11 s on 16 vCPUs (Intel Xeon).", "r²SCAN+rVV10 single point with independent-particle optics (6 atoms, 120 k-points, 30-point k-mesh for the optics, 66 bands, k·p interpolation between the k-points): 30 s on 4 vCPUs (Intel Xeon).", "r²SCAN+rVV10 single point with independent-particle optics (6 atoms, 120 k-points, 1 k-point for the optics, 13 empty bands): 19 s on 4 vCPUs (Intel Xeon).", "Together these used 6.2 vCPU-minutes."]}}